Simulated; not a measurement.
{"formula": "Hf2Cu2Ga", "space_group": "P4/mbm", "property": "electric field gradients and quadrupole couplings", "method": {"name": "r²SCAN", "program": "dft", "known_error": "In our tests on 74 crystals, 83 quadrupole couplings of various elements lay typically 10% from the measured ones, and within 25% four times in five, though small ones can be far off."}, "notes": ["The gradients are for atoms at rest. Vzz is the tensor's principal value of largest size. A coupling is the size of eQVzz/h, for the isotope's tabulated quadrupole moment Q (Stone, IAEA, INDC(NDS)-0833, 2021).", "Spin–orbit coupling is left out, which can move the gradients at and beside Hf. In our tests it moved some heavy elements' by next to nothing, and Bi's in Bi₂Se₃ by over half."], "caution": "Some of these results are doubtful; see the notes after them.", "values": {"sites": {"Hf": {"Vzz_1e21_V_per_m2": -24.5, "asymmetry": 0.42, "isotope": "177Hf", "quadrupole_coupling_size_MHz": 2000, "highest_NQR_line_MHz": 421}, "Cu": {"Vzz_1e21_V_per_m2": -2.51, "asymmetry": 0.97, "Vzz_axis": "along c", "isotope": "63Cu", "quadrupole_coupling_size_MHz": 13.3, "highest_NQR_line_MHz": 7.64}, "Ga": {"Vzz_1e21_V_per_m2": 3.73, "asymmetry": 0.0, "isotope": "69Ga", "quadrupole_coupling_size_MHz": 15.4, "highest_NQR_line_MHz": 7.72}}}, "structure": {"cell": {"a": 6.509, "c": 3.867}, "sites": [["Hf", "4g", 0.17, 0.67, 0], ["Cu", "4h", 0.3693, 0.8693, 0.5], ["Ga", "2b", 0, 0, 0.5]], "relaxed_in": "r²SCAN", "starting_structure": "a calculated one from the Alexandria database"}, "ground_state": {"method": "r²SCAN", "program": "dft", "energy_above_hull_meV_per_atom": 46, "magnetic_order": "none"}, "notes_on_the_results": {"notes": ["By Löwdin's projections, Cu's d orbitals hold 9.61 electrons, and dxy + dx²−y² − (dxz + dyz)/2 − dz² is +0.03, with z along the axis of Vzz. These counts move charge from anions to cations, so they compare only between sites with like neighbours, and to about 0.03 electron. A positive imbalance makes Vzz more positive, but uneven p orbitals, which aren't counted, often outweigh it.", "At Hf and Ga, a coarser mesh of k-points may change the gradient by up to a quarter, or by 0.04 × 10²¹ V/m² where it is small.", "Where the asymmetry is near 1, Vzz's sign and axis say little."]}, "run_times": {"this_property": ["r²SCAN single point with electric field gradients (10 atoms, 2,430 k-points): 38 s on 16 vCPUs (Intel Xeon).", "r²SCAN single point with electric field gradients (10 atoms, 1,078 k-points): 41 s on 4 vCPUs (Intel Xeon).", "r²SCAN single point (10 atoms, 512 k-points): 31 s on 4 vCPUs (Intel Xeon).", "Together these used 15 vCPU-minutes."]}}